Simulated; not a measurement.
{"formula": "LaAg3(CN)6·3H2O", "space_group": "P6_3/mcm", "property": "electric field gradients and quadrupole couplings", "method": {"name": "r²SCAN+rVV10", "program": "dft", "known_error": "In our tests on 74 crystals, 83 quadrupole couplings of various elements lay typically 10% from the measured ones, and within 25% four times in five, though small ones can be far off."}, "notes": ["The gradients are for atoms at rest. Vzz is the tensor's principal value of largest size. A coupling is the size of eQVzz/h, for the isotope's tabulated quadrupole moment Q (Stone, IAEA, INDC(NDS)-0833, 2021).", "Our tests had no ²H, and no ¹⁴N in a molecule. Where water or a CH₃, NH₃ or NH₄ group turns, a measured coupling is an average, and can be far smaller.", "The remaining notes are on the crystal's structure and ground state.", "r²SCAN+rVV10 puts Cu's and Ag's filled d levels too high, so such a compound's gap is typically 0.6 to 1.1 eV too narrow, and can close."], "caution": "The crystal's structure or ground state is in some doubt; see the notes after the results.", "structure": {"cell": {"a": 6.389, "c": 19.421}, "sites": [["Ag", "6f", 0.5, 0, 0], ["La", "2a", 0, 0, 0.25], ["C", "12k", 0.3563, 0, 0.0939], ["O", "6g", 0.6112, 0, 0.25], ["N", "12k", 0.279, 0, 0.148], ["H", "12k", 0.4797, 0, 0.7098]], "relaxed_in": "r²SCAN+rVV10", "starting_structure": "a measured one from the Crystallography Open Database"}, "values": {"sites": {"Ag": {"Vzz_1e21_V_per_m2": -32.3, "asymmetry": 0.01}, "La": {"Vzz_1e21_V_per_m2": 2.11, "asymmetry": 0.0, "isotope": "139La", "quadrupole_coupling_size_MHz": 10.5, "highest_NQR_line_MHz": 2.26}, "C": {"Vzz_1e21_V_per_m2": -6.32, "asymmetry": 0.08}, "O": {"Vzz_1e21_V_per_m2": -14.9, "asymmetry": 0.71, "isotope": "17O", "quadrupole_coupling_size_MHz": 9.22, "highest_NQR_line_MHz": 2.56}, "N": {"Vzz_1e21_V_per_m2": -7.17, "asymmetry": 0.05, "Vzz_axis": "towards a neighbouring C", "isotope": "14N", "quadrupole_coupling_size_MHz": 3.54, "highest_NQR_line_MHz": 2.7}, "H": {"Vzz_1e21_V_per_m2": 3.82, "asymmetry": 0.14, "isotope": "2H", "quadrupole_coupling_size_MHz": 0.264, "highest_NQR_line_MHz": 0.207}}}, "ground_state": {"method": "r²SCAN+rVV10", "program": "dft", "energy_above_hull_meV_per_atom": 321, "magnetic_order": "none"}, "notes_on_the_results": {"notes": ["Among the atoms of N, Vzz lies along 6 different directions.", "By Löwdin's projections, N's p orbital along the axis of Vzz holds 1.45 electrons, and the two across it 1.19 each on average. These counts move charge from anions to cations, so they compare only between sites with like neighbours, and to about 0.03 electron. In our tests such counts followed large changes of a gradient, but not always those of about 10%.", "The remaining notes are on the crystal's structure and ground state.", "Its volume ends 7% smaller than in the measured structure from which it began."]}, "run_times": {"this_property": ["r²SCAN+rVV10 single point with electric field gradients (50 atoms, 72 k-points): 22 s on 16 vCPUs (Intel Xeon).", "r²SCAN+rVV10 single point (50 atoms, 72 k-points): 26 s on 16 vCPUs (AMD EPYC).", "Together these used 13 vCPU-minutes."]}}